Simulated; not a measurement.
{"formula": "K3TmF6", "space_group": "P2_1/c", "property": "effective masses", "method": {"name": "r²SCAN without spin–orbit coupling or phonons, as the bare bands' conductivity masses, averaged over each edge's carriers at 300 K", "program": "Our DFT code and BoltzTraP2 26.3.1"}, "notes": ["A carrier's mass is the harmonic mean over directions.", "The distance to the next band is the least at one k-point, among the states within 0.1 eV of the edge.", "Real 4f levels, which are left out, can lie within the gap, and then take the place of a band edge.", "Values are capped at 50 mₑ. A heavier mass is only rough, and the interpolation's noise can make it far too light.", "Coordinates of k are in the reciprocal axes of the conventional cell.", "The remaining notes are on the crystal's structure and ground state.", "Tm is calculated as trivalent, with its 4f electrons held in the core, so their moment and levels are left out. Its PAW file is pslibrary's, regenerated with an added f projector that was set by agreement with VASP.", "Tm's empty 4f level may really lie below the conduction band, and narrow the gap.", "The gap in r²SCAN is usually too narrow, unless a real 4f level lies inside it."], "caution": "Some of these results are doubtful; see the notes after them.", "structure": {"cell": {"a": 6.247, "b": 6.523, "c": 10.766, "beta": 124.36}, "sites": [["K", "2a", 0, 0, 0], ["K", "4e", 0.2246, 0.0552, 0.7441], ["Tm", "2d", 0.5, 0, 0.5], ["F", "4e", 0.1756, 0.1777, 0.4506], ["F", "4e", 0.2561, 0.7351, 0.4258], ["F", "4e", 0.3945, 0.0594, 0.2776]], "relaxed_in": "r²SCAN", "starting_structure": "a calculated one from the Materials Project"}, "values": {"electron_mass_mₑ": 0.58, "electron_masses_by_direction_mₑ": {"at 2° from the normal to the ab plane": 0.57, "at 2° from a": 0.58, "along b": 0.59}, "electron_density_of_states_mass_mₑ": 0.57, "effective_density_of_conduction_states_at_300_K_per_cm3": 1.1e+19, "conduction_bottom_at": "Γ", "distance_to_the_next_conduction_band_eV": 1.75, "hole_mass_mₑ": 25, "hole_masses_by_direction_mₑ": {"normal to the ab plane": 15, "along b": 29, "along a": "over 50"}, "hole_density_of_states_mass_mₑ": 23, "effective_density_of_valence_states_at_300_K_per_cm3": 2.7e+21, "valence_top_at": "zone-boundary point k = (0.5, 0, 0)", "distance_to_the_next_valence_band_eV": 0.0}, "ground_state": {"method": "r²SCAN", "program": "our DFT code", "energy_above_hull_meV_per_atom": 15, "magnetic_order_without_4f_moments": "none"}, "notes_on_the_results": {"notes": ["Holes, whose edge lies at the zone-boundary point k = (0.5, 0, 0): 15.1 mₑ normal to the ab plane, 28.8 along b and 53 along a, with a harmonic mean of 25.0. Their density-of-states mass, with all bands and valleys, is 22.6 mₑ. At the edge's own wavevector, the next band lies 0.03 eV lower. Among the states within 0.1 eV of the edge, that vertical distance falls to zero."], "on_the_method": {"known_error": "We have no test on bands as narrow as its holes', whose masses depend strongly on the functional, and whose real carriers often hop as small polarons."}}, "run_times": {"this_property": ["Our DFT code, r²SCAN single point with band energies, 5 runs (20 atoms, 24 k-points): from 16 s (bands at 48 k-points) to 45 s (bands at 320 k-points) on 16 vCPUs (Intel Xeon), summing to 2.5 min.", "BoltzTraP2, band interpolation and Boltzmann transport (20 atoms, 19 bands, 379 irreducible k-points): 8 s on 4 vCPUs (AMD EPYC).", "Together these used 40 vCPU-minutes."]}}